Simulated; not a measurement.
{"formula": "AgAsS2", "space_group": "C2/c", "property": "band gap", "method": {"name": "HSE06, without phonons or spin–orbit coupling, but for the values that name the coupling", "program": "dft", "known_error": "In our tests on 80 compounds of Cu or Ag, HSE06 missed the measured gap by 0.35 eV on average, and was usually too narrow."}, "notes": ["HSE06's band edges were sought on its k-mesh, at points where the ground state's bands lie at or near their edges, and where its own levels pointed to a narrower gap. So a place that symmetry doesn't fix is usually taken from those bands, and is only rough.", "Coordinates of k are in the reciprocal axes of the conventional cell.", "The remaining notes are on the crystal's structure and ground state.", "A crystal with this formula and space group has been made, but this one began from another, predicted structure, and needn't have the same arrangement of atoms."], "structure": {"cell": {"a": 12.725, "b": 4.518, "c": 12.698, "beta": 93.53}, "sites": [["Ag", "4a", 0, 0, 0], ["Ag", "4e", 0, 0.421, 0.25], ["As", "8f", 0.2309, 0.067, 0.8612], ["S", "8f", 0.1012, 0.36, 0.9116], ["S", "8f", 0.1548, 0.077, 0.198]], "relaxed_in": "r²SCAN", "starting_structure": "a calculated one from the Open Quantum Materials Database"}, "values": {"band_gap_eV": 2.42, "gap_type": "indirect", "valence_top_at": "Γ", "conduction_bottom_at": "near k = (0.88, 0.18, 0.12)", "least_direct_gap_eV": 2.51, "least_direct_gap_at": "Γ", "band_gap_with_spin_orbit_eV": 2.4}, "measured": ["Measured on AgAsS2 (phase not stated): band gap 2.11 eV (295 K, indirect, polarization parallel to crystal axis, indirect absorption edge).", "Measured on AgAsS2 (phase not stated): band gap 1.95 eV.", "Measured on AgAsS2 (phase not stated): smallest direct gap 2.14 eV (293 K, photoconductivity spectral maximum)."], "ground_state": {"method": "r²SCAN", "program": "dft", "energy_above_hull_meV_per_atom": 0, "band_gap_eV": 1.8, "magnetic_order": "none"}, "notes_on_the_results": {"notes": ["The gap with spin–orbit coupling is HSE06's, less the 0.02 eV that the coupling takes from the gap in r²SCAN on this structure."]}, "run_times": {"this_property": ["HSE06 single point with band energies (16 atoms, 24 k-points, bands at 8 k-points): 30 s on 16 vCPUs (AMD EPYC).", "r²SCAN+SOC single point with band energies (16 atoms, 24 k-points, with a search for the band edges over many further k-points): 33 s on 16 vCPUs (AMD EPYC).", "Together these used 17 vCPU-minutes.", "Of these, the runs added for a study of the band edges with spin–orbit coupling (methods run: r²SCAN+SOC) used 8.8 vCPU-minutes.", "A calculation may also rest on runs that weren't added for it."]}}